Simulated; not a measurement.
{"material": "amorphous Si₀.₆Hf₀.₄O₁.₇₁N₀.₁₉ on Si₃Ge", "family": "amorphous insulators on silicon, germanium and other cubic channels", "design": {"channel": "Si3Ge", "host": "Si", "guest": "Hf", "share": 0.4, "nitrogen": 0.1}, "what": "one periodic stack of amorphous Si₀.₆Hf₀.₄O₁.₇₁N₀.₁₉ and Si₃Ge(001), with two interfaces", "formula": "Hf17Ge24N10O87Si90", "method": "A stack is periodic, with two abrupt interfaces on Si₃Ge(001), and has no native oxide, interlayer, hydrogen or fixed charge. The insulator has just enough extra anions to take the electrons of the faces' cut bonds. The channel is an unstrained, ordered cell of eight atoms, and not a random alloy. The insulator was melted and quenched between the faces by the learned potential PET-MAD, with every mass set to 25 u, under restraints that keep the channel whole, its back bonds free of anions, the anions apart and the film unpolarised. Then r²SCAN relaxed it for up to about eight steps at one k-point, with the channel's inner planes held, and lined up the two sides by the potentials at their atoms. The insulator's edges are medians over 6 cells of the glass alone, which PET-MAD quenched and r²SCAN relaxed. They are from PBE0 with 1/ε∞ of exact exchange, in one snapshot of PET-MAD's zero-point and 300 K vibrations. The channel's edges are HSE06's at r²SCAN's lattice, with the valence edge raised as spin–orbit coupling raises r²SCAN's. The code is our DFT code, but for the channel's lattice and spin–orbit shift and the glass's ε∞, which are VASP's.", "check_against_measurements": {"summary": "This method failed its check, against internal photoemission from one group on 12 channels and photoemission from seven groups on silicon. Between channels, a change in the insulator's conduction edge over the channel's valence edge was 0.68 eV off (root mean square), where 0.5 was allowed and predicting no change gives 0.70. A change of insulator was 0.69 eV off for electrons, against 0.64, and 0.87 for holes, against 0.92. Without silica, both were about twice as far off as predicting no change. Against internal photoemission, the conduction edges of insulators other than silica lay 0.5 eV too low on silicon, on average, and 0.5 eV too high on germanium. Barriers for holes were 0.7 eV too high on average, and Al₂O₃'s and HfO₂'s on silicon 0.9 to 2.3 eV too high. Nine of the alloy channels weren't compared, SiGe among them. The channel's gap, which the barrier for electrons subtracts, is unchecked, as are the density, the permittivity and the bonds.", "properties": {}}, "caveats": ["The potential feels no long-range field, and it sets where the ions near the interface end up, and so the interface's dipole. Melting eight pairs again in r²SCAN moved their mean barriers by up to 0.7 eV, and the standard errors leave that out.", "A stack has a gap if r²SCAN gives it over 0.3 eV at its one k-point. The others are averaged in, and the mean is unsound if they are the majority.", "By our own rule, a cell is partly crystallised if its cations' strongest Bragg peak is over half a perfect crystal's. Glassy ones have 0.15 to 0.4 of it, and some lie between.", "The hybrid's gaps of these glasses can miss those of real films by about 2 eV either way. Silica's is 9.9 eV against a measured 8.9 (Afanas'ev and Stesmans, 2000)."], "against_photoemission": "This very pair wasn't compared. In the check's Si₀.₆Hf₀.₄O₂ on Si, the insulator's conduction edge over the channel's valence edge is 0.28 eV above one group's measured value, and the barrier for holes is 1.22 eV above one group's measured value. Nitrogen moves the valence edge, and this design may miss by another amount.", "this_stack": {"electron_barrier_ev": 1.958, "hole_barrier_ev": 4.29, "r2scan_gap_at_one_k_point_ev": 0.125}, "mean_of_all_stacks": {"electron_barrier_ev": 2.358, "hole_barrier_ev": 3.893, "percent_with_a_gap": 70.0}, "partly_crystallised": false, "strongest_bragg_peak_of_the_cations": 0.194, "mean_atom_of_the_channel_faces": {"bonds_to_insulator_anions": 2.062, "bonds_to_insulator_cations": 0.0, "bonds_along_the_face": 0.0, "share_with_under_four_bonds": 0.062}, "largest_force_left_ev_angstrom": 0.051, "quench_ps": 14.1, "structure_from_learned_potential": {"lattice_angstrom": [[10.99, 0.0, 0.0], [0.0, 10.99, 0.0], [0.0, 0.0, 32.286]], "sites_fractional": [["Si", 0.994, 0.9998, 0.4437], ["Si", 0.2143, 0.1986, 0.4379], ["Si", 0.0531, 0.5362, 0.4244], ["Si", 0.2453, 0.7555, 0.4155], ["Si", 0.4466, 0.9531, 0.4267], ["Si", 0.7676, 0.2604, 0.4345], ["Si", 0.5291, 0.5217, 0.4262], ["Si", 0.7134, 0.7398, 0.4237], ["Ge", 0.1305, 0.3596, 0.3894], ["Si", 0.3617, 0.1172, 0.3881], ["Ge", 0.1107, 0.8879, 0.3812], ["Si", 0.3789, 0.6191, 0.3828], ["Ge", 0.6352, 0.3724, 0.3868], ["Si", 0.8837, 0.1216, 0.3905], ["Ge", 0.6039, 0.8718, 0.381], ["Si", 0.8807, 0.6329, 0.3881], ["Si", 0.9973, 0.2461, 0.3432], ["Ge", 0.2491, 0.0016, 0.3391], ["Si", 0.9972, 0.7506, 0.3406], ["Ge", 0.2502, 0.4922, 0.3417], ["Si", 0.4974, 0.2467, 0.3448], ["Ge", 0.7497, 0.0031, 0.3436], ["Si", 0.4927, 0.743, 0.3378], ["Ge", 0.757, 0.5024, 0.3424], ["Si", 0.1236, 0.1264, 0.2979], ["Si", 0.3764, 0.3736, 0.2979], ["Si", 0.1236, 0.6264, 0.2979], ["Si", 0.3764, 0.8736, 0.2979], ["Si", 0.6236, 0.1264, 0.2979], ["Si", 0.8764, 0.3736, 0.2979], ["Si", 0.6236, 0.6264, 0.2979], ["Si", 0.8764, 0.8736, 0.2979], ["Si", 0.9986, 0.0014, 0.2562], ["Si", 0.2514, 0.2486, 0.2562], ["Si", 0.9986, 0.5014, 0.2562], ["Si", 0.2514, 0.7486, 0.2562], ["Si", 0.4986, 0.0014, 0.2562], ["Si", 0.7514, 0.2486, 0.2562], ["Si", 0.4986, 0.5014, 0.2562], ["Si", 0.7514, 0.7486, 0.2562], ["Ge", 0.1236, 0.3736, 0.2137], ["Si", 0.3764, 0.1264, 0.2137], ["Ge", 0.1236, 0.8736, 0.2137], ["Si", 0.3764, 0.6264, 0.2137], ["Ge", 0.6236, 0.3736, 0.2137], ["Si", 0.8764, 0.1264, 0.2137], ["Ge", 0.6236, 0.8736, 0.2137], ["Si", 0.8764, 0.6264, 0.2137], ["Si", 0.9986, 0.2486, 0.1702], ["Ge", 0.2514, 0.0014, 0.1702], ["Si", 0.9986, 0.7486, 0.1702], ["Ge", 0.2514, 0.5014, 0.1702], ["Si", 0.4986, 0.2486, 0.1702], ["Ge", 0.7514, 0.0014, 0.1702], ["Si", 0.4986, 0.7486, 0.1702], ["Ge", 0.7514, 0.5014, 0.1702], ["Si", 0.1236, 0.1264, 0.1277], ["Si", 0.3764, 0.3736, 0.1277], ["Si", 0.1236, 0.6264, 0.1277], ["Si", 0.3764, 0.8736, 0.1277], ["Si", 0.6236, 0.1264, 0.1277], ["Si", 0.8764, 0.3736, 0.1277], ["Si", 0.6236, 0.6264, 0.1277], ["Si", 0.8764, 0.8736, 0.1277], ["Si", 0.9982, 0.0035, 0.0847], ["Si", 0.2573, 0.2475, 0.0873], ["Si", 0.9967, 0.4992, 0.0889], ["Si", 0.2543, 0.7534, 0.0855], ["Si", 0.5054, 0.9968, 0.0864], ["Si", 0.7524, 0.2536, 0.0827], ["Si", 0.4983, 0.5021, 0.0837], ["Si", 0.7519, 0.7486, 0.0856], ["Ge", 0.1267, 0.3767, 0.0503], ["Si", 0.3895, 0.1291, 0.0453], ["Ge", 0.1277, 0.8775, 0.042], ["Si", 0.3826, 0.6387, 0.0421], ["Ge", 0.6196, 0.3763, 0.0365], ["Si", 0.8837, 0.1322, 0.0404], ["Ge", 0.6186, 0.8624, 0.0421], ["Si", 0.876, 0.6159, 0.0453], ["Si", 0.028, 0.2538, 0.0024], ["Ge", 0.2388, 0.0436, 0.0013], ["Si", 0.026, 0.7139, 0.0087], ["Ge", 0.238, 0.5124, 0.0055], ["Si", 0.5287, 0.2141, 0.9964], ["Ge", 0.7461, 0.0032, 1.0], ["Si", 0.492, 0.7265, 0.9846], ["Ge", 0.7193, 0.5391, 0.9902], ["O", 0.6906, 0.7677, 0.6066], ["Si", 0.1432, 0.4728, 0.6466], ["Si", 0.7403, 0.7795, 0.707], ["Si", 0.319, 0.3875, 0.7142], ["O", 0.2738, 0.9871, 0.6909], ["O", 0.9672, 0.0829, 0.7827], ["O", 0.2335, 0.5972, 0.9023], ["O", 0.4054, 0.1038, 0.8296], ["Hf", 0.1089, 0.5207, 0.7764], ["Hf", 0.4228, 0.3339, 0.5078], ["O", 0.8365, 0.3505, 0.4696], ["O", 0.8765, 0.2926, 0.6146], ["N", 0.812, 0.9667, 0.9483], ["O", 0.0879, 0.9229, 0.5791], ["O", 0.1243, 0.6233, 0.9875], ["Hf", 0.5891, 0.5122, 0.7359], ["O", 0.7404, 0.4126, 0.7707], ["O", 0.8523, 0.8125, 0.5269], ["N", 0.3002, 0.4361, 0.9579], ["O", 0.1467, 0.2117, 0.7984], ["O", 0.4259, 0.4863, 0.7124], ["O", 0.6316, 0.1165, 0.9811], ["O", 0.2747, 0.0259, 0.6117], ["O", 0.5304, 0.2573, 0.7801], ["O", 0.8874, 0.5033, 0.8914], ["O", 0.2791, 0.2605, 0.4785], ["Si", 0.4199, 0.5069, 0.8322], ["O", 0.771, 0.2767, 0.9253], ["O", 0.9299, 0.7791, 0.9782], ["Hf", 0.0106, 0.1115, 0.8459], ["O", 0.8984, 0.773, 0.8995], ["O", 0.4481, 0.4997, 0.8846], ["Hf", 0.7898, 0.0944, 0.9031], ["O", 0.2421, 0.4017, 0.7569], ["Si", 0.1272, 0.0171, 0.6966], ["O", 0.0343, 0.527, 0.675], ["Hf", 0.3369, 0.2357, 0.7957], ["N", 0.1553, 0.1808, 0.9829], ["O", 0.685, 0.1411, 0.6527], ["O", 0.1301, 0.7702, 0.8614], ["O", 0.1353, 0.6778, 0.7532], ["O", 0.7811, 0.8507, 0.7486], ["O", 0.3123, 0.6099, 0.8268], ["O", 0.9887, 0.8487, 0.4523], ["O", 0.8547, 0.572, 0.6207], ["O", 0.6324, 0.6774, 0.9876], ["Si", 0.1243, 0.0428, 0.6047], ["Si", 0.9241, 0.8631, 0.9373], ["N", 0.6203, 0.6783, 0.703], ["O", 0.6768, 0.5065, 0.9297], ["O", 0.9665, 0.3506, 0.5399], ["Si", 0.4011, 0.9407, 0.9286], ["O", 0.4932, 0.9757, 0.6482], ["O", 0.9782, 0.3466, 0.9668], ["N", 0.811, 0.4518, 0.6933], ["O", 0.3795, 0.2491, 0.7245], ["Hf", 0.722, 0.2742, 0.8157], ["O", 0.1121, 0.096, 0.4525], ["Hf", 0.9806, 0.768, 0.7441], ["O", 0.2597, 0.7476, 0.5777], ["O", 0.066, 0.9078, 0.9289], ["O", 0.0601, 0.9135, 0.7223], ["O", 0.6716, 0.4173, 0.8589], ["Si", 0.5326, 0.0555, 0.851], ["Si", 0.1289, 0.7919, 0.5601], ["O", 0.0259, 0.5019, 0.4746], ["Si", 0.6132, 0.0327, 0.6741], ["Si", 0.9145, 0.4338, 0.5019], ["Hf", 0.9998, 0.7134, 0.4938], ["Hf", 0.6084, 0.321, 0.909], ["Hf", 0.7813, 0.9728, 0.7982], ["O", 0.6869, 0.0004, 0.5184], ["O", 0.4734, 0.2614, 0.9498], ["O", 0.6512, 0.5639, 0.5604], ["Hf", 0.2632, 0.2593, 0.9387], ["O", 0.0683, 0.0328, 0.6511], ["N", 0.8608, 0.0071, 0.8539], ["O", 0.5567, 0.0857, 0.7174], ["O", 0.8602, 0.5645, 0.5172], ["O", 0.9277, 0.7979, 0.8035], ["Hf", 0.7999, 0.6628, 0.5707], ["O", 0.6129, 0.9641, 0.8226], ["O", 0.6047, 0.4107, 0.6196], ["O", 0.2251, 0.5885, 0.6345], ["N", 0.074, 0.5581, 0.8357], ["N", 0.8736, 0.7098, 0.6935], ["O", 0.3453, 0.847, 0.4398], ["Hf", 0.9646, 0.3377, 0.9055], ["Si", 0.8908, 0.5718, 0.6691], ["Si", 0.5982, 0.0924, 0.4927], ["O", 0.8941, 0.0249, 0.4825], ["O", 0.4301, 0.6455, 0.9475], ["O", 0.6253, 0.6289, 0.4409], ["Si", 0.1917, 0.6333, 0.8563], ["O", 0.0738, 0.1684, 0.5845], ["O", 0.4981, 0.9873, 0.895], ["Si", 0.3442, 0.9536, 0.6485], ["O", 0.5171, 0.5285, 0.795], ["O", 0.8891, 0.2746, 0.8434], ["O", 0.4663, 0.8651, 0.9657], ["O", 0.2953, 0.8613, 0.907], ["Si", 0.0441, 0.1909, 0.7613], ["O", 0.4974, 0.0075, 0.4703], ["O", 0.4407, 0.4316, 0.5587], ["O", 0.1457, 0.6533, 0.4401], ["O", 0.5281, 0.1949, 0.5196], ["O", 0.6764, 0.1682, 0.4589], ["O", 0.9633, 0.1526, 0.907], ["N", 0.4661, 0.622, 0.6133], ["Si", 0.5401, 0.5062, 0.5867], ["O", 0.1475, 0.7996, 0.5107], ["Si", 0.3546, 0.5434, 0.9236], ["O", 0.7385, 0.8379, 0.4604], ["Si", 0.1596, 0.8913, 0.8901], ["O", 0.3273, 0.0576, 0.9495], ["Hf", 0.925, 0.6817, 0.8497], ["O", 0.6068, 0.3274, 0.7058], ["O", 0.1526, 0.0106, 0.8619], ["O", 0.2306, 0.3847, 0.6748], ["Si", 0.8636, 0.4264, 0.7421], ["O", 0.3602, 0.3708, 0.8314], ["O", 0.6833, 0.9006, 0.6791], ["N", 0.625, 0.1761, 0.8671], ["O", 0.145, 0.3021, 0.8962], ["O", 0.7425, 0.1379, 0.7787], ["Hf", 0.7282, 0.3224, 0.6496], ["Si", 0.3243, 0.6784, 0.6154], ["O", 0.9696, 0.3197, 0.7516], ["Si", 0.9987, 0.2997, 0.5866], ["O", 0.1143, 0.1483, 0.7199], ["Hf", 0.5609, 0.7558, 0.6455], ["O", 0.3573, 0.8019, 0.6461], ["O", 0.7446, 0.6417, 0.853], ["O", 0.934, 0.5466, 0.7602], ["O", 0.4807, 0.4488, 0.4671], ["Si", 0.5318, 0.2253, 0.731], ["O", 0.0951, 0.3953, 0.6077], ["Si", 0.7965, 0.9207, 0.4974], ["Si", 0.7428, 0.5282, 0.8838], ["O", 0.0181, 0.6931, 0.5618]]}, "structure_after_r2scan": {"lattice_angstrom": [[10.99, 0.0, 0.0], [0.0, 10.99, 0.0], [0.0, 0.0, 32.286]], "sites_fractional": [["Si", 0.9919, 0.9921, 0.4377], ["Si", 0.2087, 0.1979, 0.4348], ["Si", 0.0493, 0.5362, 0.4234], ["Si", 0.2464, 0.75, 0.4139], ["Si", 0.4441, 0.951, 0.425], ["Si", 0.7623, 0.2571, 0.4302], ["Si", 0.5274, 0.5208, 0.4239], ["Si", 0.71, 0.7389, 0.422], ["Ge", 0.1251, 0.3601, 0.3885], ["Si", 0.3598, 0.1164, 0.3877], ["Ge", 0.1125, 0.8853, 0.3815], ["Si", 0.3789, 0.6168, 0.3813], ["Ge", 0.6319, 0.3722, 0.3846], ["Si", 0.8804, 0.1201, 0.3889], ["Ge", 0.6019, 0.8714, 0.3796], ["Si", 0.8795, 0.636, 0.3877], ["Si", 0.9949, 0.2447, 0.3421], ["Ge", 0.2484, 0.0003, 0.3386], ["Si", 0.9975, 0.7512, 0.34], ["Ge", 0.2486, 0.4907, 0.341], ["Si", 0.4953, 0.245, 0.3438], ["Ge", 0.7483, 0.0028, 0.3426], ["Si", 0.4915, 0.7419, 0.3368], ["Ge", 0.7576, 0.5038, 0.3417], ["Si", 0.1236, 0.1264, 0.2979], ["Si", 0.3764, 0.3736, 0.2979], ["Si", 0.1236, 0.6264, 0.2979], ["Si", 0.3764, 0.8736, 0.2979], ["Si", 0.6236, 0.1264, 0.2979], ["Si", 0.8764, 0.3736, 0.2979], ["Si", 0.6236, 0.6264, 0.2979], ["Si", 0.8764, 0.8736, 0.2979], ["Si", 0.9986, 0.0014, 0.2562], ["Si", 0.2514, 0.2486, 0.2562], ["Si", 0.9986, 0.5014, 0.2562], ["Si", 0.2514, 0.7486, 0.2562], ["Si", 0.4986, 0.0014, 0.2562], ["Si", 0.7514, 0.2486, 0.2562], ["Si", 0.4986, 0.5014, 0.2562], ["Si", 0.7514, 0.7486, 0.2562], ["Ge", 0.1236, 0.3736, 0.2137], ["Si", 0.3764, 0.1264, 0.2137], ["Ge", 0.1236, 0.8736, 0.2137], ["Si", 0.3764, 0.6264, 0.2137], ["Ge", 0.6236, 0.3736, 0.2137], ["Si", 0.8764, 0.1264, 0.2137], ["Ge", 0.6236, 0.8736, 0.2137], ["Si", 0.8764, 0.6264, 0.2137], ["Si", 0.9986, 0.2486, 0.1702], ["Ge", 0.2514, 0.0014, 0.1702], ["Si", 0.9986, 0.7486, 0.1702], ["Ge", 0.2514, 0.5014, 0.1702], ["Si", 0.4986, 0.2486, 0.1702], ["Ge", 0.7514, 0.0014, 0.1702], ["Si", 0.4986, 0.7486, 0.1702], ["Ge", 0.7514, 0.5014, 0.1702], ["Si", 0.1236, 0.1264, 0.1277], ["Si", 0.3764, 0.3736, 0.1277], ["Si", 0.1236, 0.6264, 0.1277], ["Si", 0.3764, 0.8736, 0.1277], ["Si", 0.6236, 0.1264, 0.1277], ["Si", 0.8764, 0.3736, 0.1277], ["Si", 0.6236, 0.6264, 0.1277], ["Si", 0.8764, 0.8736, 0.1277], ["Si", 0.998, 0.0023, 0.0845], ["Si", 0.2554, 0.2496, 0.0868], ["Si", 0.9971, 0.4991, 0.0894], ["Si", 0.2531, 0.754, 0.0844], ["Si", 0.5031, 0.9987, 0.0859], ["Si", 0.7512, 0.2526, 0.0831], ["Si", 0.4972, 0.5016, 0.0832], ["Si", 0.7454, 0.7545, 0.0862], ["Ge", 0.1202, 0.3737, 0.0488], ["Si", 0.3869, 0.1309, 0.044], ["Ge", 0.1233, 0.8761, 0.0401], ["Si", 0.3779, 0.634, 0.0405], ["Ge", 0.6189, 0.3725, 0.0365], ["Si", 0.8786, 0.1284, 0.0405], ["Ge", 0.6109, 0.862, 0.0406], ["Si", 0.8767, 0.6248, 0.0494], ["Si", 0.0173, 0.2504, 0.0021], ["Ge", 0.2327, 0.0442, 0.0019], ["Si", 0.0201, 0.713, 0.0068], ["Ge", 0.2319, 0.5088, 0.0047], ["Si", 0.5257, 0.2132, 0.9938], ["Ge", 0.7407, 0.0013, 0.0001], ["Si", 0.487, 0.7174, 0.9833], ["Ge", 0.725, 0.5447, 0.9996], ["O", 0.673, 0.7615, 0.6042], ["Si", 0.1242, 0.4663, 0.6435], ["Si", 0.72, 0.7695, 0.7054], ["Si", 0.2983, 0.3774, 0.7104], ["O", 0.2551, 0.9803, 0.6879], ["O", 0.9447, 0.0748, 0.78], ["O", 0.227, 0.5938, 0.9007], ["O", 0.3807, 0.1083, 0.8322], ["Hf", 0.0857, 0.5078, 0.7735], ["Hf", 0.4149, 0.3327, 0.5043], ["O", 0.8286, 0.3487, 0.4652], ["O", 0.8578, 0.2869, 0.6113], ["N", 0.804, 0.9619, 0.9482], ["O", 0.0687, 0.916, 0.5781], ["O", 0.1179, 0.6197, 0.9868], ["Hf", 0.5697, 0.5013, 0.7329], ["O", 0.7184, 0.3982, 0.7666], ["O", 0.8398, 0.8102, 0.5242], ["N", 0.2893, 0.4307, 0.9565], ["O", 0.1253, 0.2058, 0.7963], ["O", 0.4072, 0.4751, 0.7092], ["O", 0.6284, 0.1144, 0.978], ["O", 0.2567, 0.0209, 0.6087], ["O", 0.5033, 0.2479, 0.7766], ["O", 0.8757, 0.4992, 0.8855], ["O", 0.2714, 0.2602, 0.4761], ["Si", 0.4054, 0.5032, 0.8297], ["O", 0.7551, 0.2777, 0.9212], ["O", 0.9214, 0.7617, 0.9737], ["Hf", 0.9851, 0.1052, 0.8438], ["O", 0.8835, 0.7795, 0.8952], ["O", 0.434, 0.4836, 0.8821], ["Hf", 0.765, 0.092, 0.9042], ["O", 0.2203, 0.3933, 0.7526], ["Si", 0.1088, 0.0105, 0.6941], ["O", 0.0143, 0.5189, 0.6716], ["Hf", 0.3161, 0.2315, 0.7939], ["N", 0.1439, 0.177, 0.9817], ["O", 0.6657, 0.132, 0.6492], ["O", 0.1181, 0.764, 0.8611], ["O", 0.1131, 0.6618, 0.7481], ["O", 0.7594, 0.8379, 0.7477], ["O", 0.3099, 0.6172, 0.8269], ["O", 0.9717, 0.8377, 0.4483], ["O", 0.8352, 0.5665, 0.6179], ["O", 0.6314, 0.6732, 0.9863], ["Si", 0.1057, 0.0383, 0.6023], ["Si", 0.9127, 0.8572, 0.9359], ["N", 0.5999, 0.6695, 0.6996], ["O", 0.6573, 0.5062, 0.9189], ["O", 0.9497, 0.3458, 0.5368], ["Si", 0.3909, 0.9367, 0.9277], ["O", 0.4749, 0.9659, 0.6452], ["O", 0.9612, 0.3395, 0.9664], ["N", 0.7916, 0.4437, 0.6902], ["O", 0.3576, 0.2392, 0.7195], ["Hf", 0.7131, 0.2628, 0.8144], ["O", 0.107, 0.095, 0.4486], ["Hf", 0.9632, 0.7598, 0.7418], ["O", 0.2401, 0.7379, 0.5746], ["O", 0.0551, 0.9027, 0.9282], ["O", 0.042, 0.904, 0.7184], ["O", 0.6617, 0.4129, 0.8505], ["Si", 0.5123, 0.0594, 0.8504], ["Si", 0.1086, 0.7854, 0.5584], ["O", 0.0163, 0.5016, 0.4734], ["Si", 0.5945, 0.0243, 0.6715], ["Si", 0.902, 0.4313, 0.4989], ["Hf", 0.9808, 0.7101, 0.4911], ["Hf", 0.5927, 0.3348, 0.9054], ["Hf", 0.7516, 0.9685, 0.7958], ["O", 0.6874, 0.0067, 0.516], ["O", 0.4682, 0.2611, 0.948], ["O", 0.6355, 0.559, 0.5579], ["Hf", 0.2517, 0.2539, 0.9381], ["O", 0.0505, 0.0314, 0.6487], ["N", 0.8267, 0.0131, 0.8511], ["O", 0.5341, 0.0773, 0.7139], ["O", 0.843, 0.5599, 0.5139], ["O", 0.9194, 0.7929, 0.8009], ["Hf", 0.7841, 0.6587, 0.5682], ["O", 0.5831, 0.9665, 0.8193], ["O", 0.5888, 0.4046, 0.6168], ["O", 0.2074, 0.5821, 0.6324], ["N", 0.0696, 0.5549, 0.8324], ["N", 0.8534, 0.7015, 0.6911], ["O", 0.3443, 0.8438, 0.4379], ["Hf", 0.9458, 0.3331, 0.9054], ["Si", 0.871, 0.5643, 0.6664], ["Si", 0.5952, 0.0925, 0.4894], ["O", 0.8951, 0.0195, 0.4787], ["O", 0.43, 0.6337, 0.9452], ["O", 0.6234, 0.6269, 0.4393], ["Si", 0.1849, 0.63, 0.8547], ["O", 0.0561, 0.1634, 0.5813], ["O", 0.4889, 0.9875, 0.8948], ["Si", 0.325, 0.9469, 0.6454], ["O", 0.5008, 0.5203, 0.7917], ["O", 0.8811, 0.2737, 0.8391], ["O", 0.4555, 0.8542, 0.963], ["O", 0.2844, 0.8638, 0.9038], ["Si", 0.0236, 0.1823, 0.7594], ["O", 0.495, 0.0028, 0.469], ["O", 0.4251, 0.4268, 0.556], ["O", 0.1475, 0.6473, 0.4378], ["O", 0.5254, 0.1978, 0.5152], ["O", 0.6699, 0.1628, 0.4535], ["O", 0.9403, 0.1475, 0.9042], ["N", 0.449, 0.6176, 0.6102], ["Si", 0.5241, 0.5014, 0.5841], ["O", 0.1252, 0.7979, 0.509], ["Si", 0.3462, 0.5359, 0.9223], ["O", 0.7265, 0.841, 0.4583], ["Si", 0.1459, 0.8881, 0.8887], ["O", 0.3187, 0.0528, 0.9494], ["Hf", 0.9186, 0.679, 0.8479], ["O", 0.5869, 0.3165, 0.7025], ["O", 0.1277, 0.0026, 0.8589], ["O", 0.2108, 0.3759, 0.6707], ["Si", 0.8421, 0.417, 0.7394], ["O", 0.3334, 0.3741, 0.8261], ["O", 0.6648, 0.8933, 0.6777], ["N", 0.6068, 0.179, 0.8642], ["O", 0.1281, 0.2961, 0.8973], ["O", 0.7184, 0.1301, 0.7737], ["Hf", 0.7094, 0.3134, 0.6468], ["Si", 0.3059, 0.6714, 0.6126], ["O", 0.9495, 0.3112, 0.7484], ["Si", 0.9805, 0.2947, 0.5836], ["O", 0.0957, 0.1396, 0.7183], ["Hf", 0.5424, 0.7523, 0.6427], ["O", 0.3365, 0.7957, 0.6427], ["O", 0.739, 0.6396, 0.8453], ["O", 0.9101, 0.5367, 0.7588], ["O", 0.4742, 0.4483, 0.4643], ["Si", 0.5087, 0.2167, 0.7278], ["O", 0.0766, 0.3913, 0.604], ["Si", 0.7926, 0.9221, 0.4943], ["Si", 0.7304, 0.5252, 0.8757], ["O", 0.9983, 0.6868, 0.5605]]}, "definitions": "The barrier for holes is the channel's valence edge less the insulator's, and that for electrons is the insulator's conduction edge less the channel's. By our own rule, the glass's valence edge passes over one filled level for every 20 anions, which in oxides usually puts it 0.2 to 0.7 eV under the highest, and with nitrogen can put it further. Its conduction edge passes over up to as many empty levels that are spread over fewer than ten atoms.", "run_times": ["r²SCAN and HSE06 on the channel's crystal in our DFT code (8 atoms): 120 s on 16 vCPUs (Intel Xeon).", "melt, quench and vibrations of the glass with PET-MAD, 6 runs (110 atoms): 2,284 to 2,902 s each on 4 vCPUs (AMD EPYC).", "r²SCAN relaxation of the glass in our DFT code, 6 runs (110 atoms): 137 to 365 s each on 16 vCPUs (AMD EPYC, Intel Xeon).", "levels of the glass in our DFT code, once with HSE06 and twice with dielectric-dependent PBE0, 6 runs (110 atoms): 372 to 637 s each on 16 vCPUs (AMD EPYC, Intel Xeon).", "melt and quench of the insulator on the channel with PET-MAD, 10 runs (228 atoms): 1,138 to 1,678 s each on 16 vCPUs (AMD EPYC).", "r²SCAN relaxation of the stack in our DFT code, 10 runs (228 atoms): 170 to 402 s each on 16 vCPUs (AMD EPYC, Intel Xeon)."]}